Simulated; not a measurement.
{"formula": "Na2HgPtI6", "space_group": "P1", "property": "relaxed structure and formation energy", "method": {"name": "r²SCAN+rVV10", "program": "our DFT code"}, "notes": ["A learned potential took the relaxation's first steps, and DFT finished it. No distortion of lower symmetry was looked for, except any that an order of spins or orbitals brings, so the crystal may be unstable against one.", "The values with spin–orbit coupling rest on a further run, with no atom moved. All the others leave it out. In our tests on six compounds, our DFT code and VASP differed by 0.01 eV per atom on average in the coupling's effect on the formation energy.", "The hull is built from a list of measured and predicted phases of these elements, in the same method. Most of those were relaxed by a learned potential and then loosely by DFT, which in a few left the potential's cell as it was.", "In our tests the cohesive energies of 22 transition metals missed by 0.4 eV per atom on average, and a compound carries its elements' errors in proportion.", "A label such as Na1 counts that element's sites, in the structure's order.", "The formation energy is relative to bcc Na, solid Hg, fcc Pt and solid I₂.", "Our list of phases has no other structure of this formula, so none was compared.", "In our tests on compounds of Rh, Ir, Pd, Pt or Au with oxygen or a halogen, the gap in r²SCAN+rVV10 was typically 30 to 50% narrower than HSE06's, which may itself be too wide.", "With spin–orbit coupling a gap in r²SCAN+rVV10 is usually too narrow, so it needn't be nearer the real one than the gap without."], "values": {"formation_energy_eV_per_atom": -0.67, "energy_above_hull_meV_per_atom": 74, "cohesive_energy_eV_per_atom": 2.45, "band_gap_eV": 1.5, "gap_is_direct": false, "least_direct_gap_eV": 1.64, "density_g_per_cm3": 5.54, "volume_Å3_per_atom": 36.08, "magnetic_order": "none", "formation_energy_with_spin_orbit_eV_per_atom": -0.648, "band_gap_with_spin_orbit_eV": 1.34, "least_direct_gap_with_spin_orbit_eV": 1.39, "dimensions_of_bonding": 3, "is_polar": true, "nearest_neighbours_Å": {"Pt–I": 2.63, "Hg–I": 2.67, "Na–I": 3.11}, "neighbours": {"Na1": "6 I at 3.11 to 3.40 Å [NaI₆ octahedron, angles 73 to 104°]", "Na2": "6 I at 3.14 to 3.34 Å [NaI₆ octahedron, angles 70 to 106°]", "Hg": "6 I (2 at 2.67 to 2.70 and 4 at 3.26 to 3.48 Å, the nearest two 175° apart)", "Pt": "6 I (4 at 2.63 to 2.64 and 2 at 3.37 to 3.56 Å) [PtI₄ square]", "I1, I3, I4 and I6": "1 Pt at 2.63 to 2.64 Å, 2 Na at 3.11 to 3.40 Å and 1 Hg at 3.26 to 3.48 Å", "I2 and I5": "1 Hg at 2.67 to 2.70 Å, 2 Na at 3.14 to 3.34 Å and 1 Pt at 3.37 to 3.56 Å"}, "shortest_distances_of_other_pairs_Å": {"Na–Pt": 3.92, "Na–Hg": 3.95}, "lowest_mixture_of_other_formulas": [{"formula": "NaI", "space_group": "Fm-3m", "share_of_atoms": 0.4, "formation_energy_eV_per_atom": -1.472, "structure_is_from": "the Materials Project"}, {"formula": "HgI2", "space_group": "Cmc2_1", "share_of_atoms": 0.3, "formation_energy_eV_per_atom": -0.332, "structure_is_from": "the Materials Project"}, {"formula": "Pt7I15", "space_group": "Im-3m", "share_of_atoms": 0.293, "formation_energy_eV_per_atom": -0.19, "structure_is_from": "our own calculations"}, {"formula": "Pt", "share_of_atoms": 0.007}], "energy_above_that_mixture_meV_per_atom": 74}, "structure": {"cell": {"a": 7.363, "b": 7.572, "c": 7.975, "alpha": 69.66, "beta": 65.15, "gamma": 66.32}, "sites": [["Na", "1a", 0, 0, 0], ["Na", "1a", 0.4481, 0.5193, 0.5205], ["Hg", "1a", 0.1652, 0.1766, 0.4437], ["Pt", "1a", 0.6498, 0.6725, 0.9659], ["I", "1a", 0.2914, 0.6, 0.1782], ["I", "1a", 0.3998, 0.0808, 0.6648], ["I", "1a", 0.583, 0.8894, 0.1943], ["I", "1a", 0.7315, 0.4236, 0.7632], ["I", "1a", 0.9136, 0.2977, 0.2367], ["I", "1a", 0.9928, 0.7731, 0.7375]], "relaxed_in": "r²SCAN+rVV10", "before_relaxation": {"source": "a calculated one from the Alexandria database", "space_group": "P1", "cell": {"a": 7.53, "b": 7.834, "c": 8.084, "alpha": 70.23, "beta": 65.51, "gamma": 67.03}, "sites": [["Na", "1a", 0, 0, 0], ["Na", "1a", 0.4397, 0.5235, 0.5257], ["Hg", "1a", 0.1679, 0.1749, 0.4271], ["Pt", "1a", 0.654, 0.6705, 0.9654], ["I", "1a", 0.3009, 0.6021, 0.171], ["I", "1a", 0.3905, 0.089, 0.6535], ["I", "1a", 0.5863, 0.8822, 0.1934], ["I", "1a", 0.733, 0.4318, 0.7598], ["I", "1a", 0.9133, 0.3113, 0.2254], ["I", "1a", 0.9874, 0.7751, 0.7417]]}}, "notes_on_the_results": {"notes": ["Through its 6 I, Na1 shares a face with 1 Hg, edges with 3 Pt, and corners with 6 Na (Na–I–Na 113 to 134°) and 3 Hg. Through its 6 I, Na2 shares a face with 1 Pt, edges with 3 Hg, and corners with 6 Na (Na–I–Na 113 to 134°) and 3 Pt. Through its 6 I, Hg shares a face with 1 Na, edges with 3 Na, and corners with 3 Na and 6 Pt. Through its 6 I, Pt shares a face with 1 Na, edges with 3 Na, and corners with 3 Na and 6 Hg.", "No moments survive from a start with parallel spins.", "The band gap is indirect, from the zone-boundary point k = (0.5, 0.5, 0) to a point near k = (0.25, 0.38, 0.62). The least direct gap lies at a point near k = (0.35, 0.47, 0.6). Here k is in the reciprocal axes of the conventional cell."], "on_the_method": {"known_error": "On compounds with a large volume per atom in our tests, it missed measured formation enthalpies by 0.06 eV per atom and volumes by 1.7% on average. Its competing phases and elements may have used any of our builds. Put on one zero, their energies agreed within 0.13 meV per atom in nine of ten, but about one magnetic run in fifty ended in another state."}}, "run_times": {"relaxation_and_ground_state": ["The learned potential PET-MAD, first guess at the structure, which DFT may not use (10 atoms): 18 s on 4 vCPUs (AMD EPYC).", "Our DFT code, r²SCAN+rVV10 single point (10 atoms, 3×3×3 k-mesh, spin-polarised): 11 s on 16 vCPUs (Intel Xeon).", "Our DFT code, r²SCAN+rVV10 single point (10 atoms, 3×3×3 k-mesh): 31 s on 4 vCPUs (Intel Xeon).", "Our DFT code, r²SCAN+rVV10 relaxation, 2 runs (10 atoms): 25 s (3×3×3 k-mesh, 9 steps) and 40 s (5×5×5 k-mesh, 2 steps) on 16 vCPUs (Intel Xeon).", "Our DFT code, r²SCAN+rVV10 single point with band energies, 3 runs (10 atoms, 3×3×3 k-mesh): from 16 s (bands at 60 k-points) to 29 s (bands at 74 k-points) on 16 vCPUs (Intel Xeon), summing to 68 s.", "Our DFT code, r²SCAN+rVV10 single point with band energies (10 atoms, 3×3×3 k-mesh, bands at 15 k-points): 34 s on 4 vCPUs (Intel Xeon).", "Our DFT code, r²SCAN+rVV10+SOC single point with band energies, 2 runs (10 atoms, 3×3×3 k-mesh): 30 s (with a search for the band edges over many further k-points) and 41 s (bands at 14 k-points) on 16 vCPUs.", "Together these used 63 vCPU-minutes."]}}